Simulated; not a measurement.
{"formula": "YMg9Pd2", "space_group": "I4_1/amd", "property": "electric field gradients and quadrupole couplings", "method": {"name": "r²SCAN", "program": "our DFT code", "known_error": "In our tests on 74 crystals, 83 quadrupole couplings of various elements lay typically 10% from the measured ones, and within 25% four times in five, though small ones can be far off."}, "notes": ["The gradients are for atoms at rest. Vzz is the tensor's principal value of largest size. A coupling is the size of eQVzz/h, for the isotope's tabulated quadrupole moment Q (Stone, IAEA, INDC(NDS)-0833, 2021). A site's number counts its element's sites in the structure's order.", "The gradient at Pd is what is left of large parts that cancel. In our repeats of gradients over 0.3 × 10²¹ V/m² that passed our other checks, our DFT code's and VASP's sizes differed by over a quarter at 3 of 36 sites of Pd and 12 of 55 of Pt."], "caution": "Some of these results are doubtful; see the notes after them.", "values": {"sites": {"Y": {"Vzz_1e21_V_per_m2": -1.55, "asymmetry": 0.0}, "Mg1": {"Vzz_1e21_V_per_m2": 0.46, "asymmetry": 0.0, "Vzz_axis": "along c", "isotope": "25Mg", "quadrupole_coupling_size_MHz": 2.23, "highest_NQR_line_MHz": 0.67}, "Mg2": {"Vzz_1e21_V_per_m2": -0.54, "asymmetry": 0.65, "Vzz_axis": "towards a neighbouring Mg", "isotope": "25Mg", "quadrupole_coupling_size_MHz": 2.62, "highest_NQR_line_MHz": 0.735}, "Pd": {"Vzz_1e21_V_per_m2": -1.84, "asymmetry": 0.77, "isotope": "105Pd", "quadrupole_coupling_size_MHz": 29.3, "highest_NQR_line_MHz": 8.06}}}, "structure": {"origin_choice": 2, "cell": {"a": 11.642, "c": 7.468}, "sites": [["Y", "4a", 0, 0.75, 0.125], ["Mg", "4b", 0, 0.25, 0.375], ["Mg", "32i", 0.1219, 0.0534, 0.1865], ["Pd", "8d", 0, 0, 0.5]], "relaxed_in": "r²SCAN", "starting_structure": "a calculated one from the Alexandria database"}, "ground_state": {"method": "r²SCAN", "program": "our DFT code", "energy_above_hull_meV_per_atom": 67, "magnetic_order": "none"}, "notes_on_the_results": {"notes": ["At Y and Pd, a coarser mesh of k-points may change the gradient by up to a quarter, or by 0.04 × 10²¹ V/m² where it is small."]}, "run_times": {"this_property": ["Our DFT code, r²SCAN single point with electric field gradients, 2 runs (24 atoms): 23 s (180 k-points) and 30 s (384 k-points) on 16 vCPUs (Intel Xeon)."]}}